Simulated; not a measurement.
{"formula": "LiTlMnBr4", "space_group": "I-4", "property": "magnetic ordering temperature, exchange couplings and magnons", "method": {"name": "r²SCAN+U+rVV10 (U = 1.7 eV on Mn) fit to collinear orders' energies, with a classical Monte Carlo", "program": "The DFT code and UppASD 6.0.2", "known_error": "On oxides and fluorides with a U it was mostly too low, and came within a quarter of the measured ordering temperature for 7 of 9 in our first test but only 1 of 11 in a second, where it gave 0.1 to 2 times the measured one, and it was far too high for a ferromagnetic iodide."}, "notes": ["The couplings are from the energies of collinear orders, with the relaxed crystal held. 12 runs were made, in cells of up to 28 atoms. The k-meshes have 12 to 36 points.", "The magnons are from linear spin-wave theory without anisotropy.", "The Curie–Weiss temperature is much rougher than an ordering temperature, and can have the wrong sign where couplings compete.", "A coupling's neighbours are the number of such pairs that an atom of its first site has, on average.", "With the same couplings, quantum spins S would have mean-field and Curie–Weiss temperatures (S + 1)/S times as large as these classical ones.", "With a U the couplings and magnons may still be too strong. Classical spins order too low, which can hide that in the temperature.", "The values leave out spin–orbit coupling.", "The remaining notes are on the crystal's structure and ground state.", "In our tests on five chlorides and bromides, the gap in r²SCAN with a U was up to 1.5 eV too narrow.", "With spin–orbit coupling a gap in r²SCAN+U+rVV10 is usually too narrow, so it needn't be nearer the real one than the gap without.", "r²SCAN+U+rVV10 can choose the wrong magnetic order, or give one to a crystal that really has none."], "caution": "Some of these results are doubtful; see the notes after them.", "values": {"neel_temperature_K": 1.6, "mean_field_temperature_K": 2.5, "curie_weiss_temperature_K": -5.5, "model_keeps_the_order": true, "magnon_bandwidth_meV": 0.4, "fastest_magnon_speed_km_per_s": 0.25, "slowest_magnon_speed_km_per_s": 0.12, "mean_spins_with_what_they_induce_μB": {"Mn": 5.0}, "chief_couplings": [{"pair": "Mn–Mn", "distance_Å": 6.6, "neighbours": 8, "spins": "opposed", "J_meV": -0.13}, {"pair": "Mn–Mn", "distance_Å": 7.23, "neighbours": 4, "spins": "parallel", "J_meV": -0.09}, {"pair": "Mn–Mn", "distance_Å": 8.33, "neighbours": 2, "spins": "parallel", "J_meV": -0.01}]}, "structure": {"cell": {"a": 7.233, "c": 8.334}, "sites": [["Li", "2a", 0, 0, 0], ["Tl", "2b", 0, 0, 0.5], ["Mn", "2c", 0, 0.5, 0.25], ["Br", "8g", 0.1904, 0.2227, 0.1586]], "relaxed_in": "r²SCAN+U+rVV10 (U = 1.7 eV on Mn)", "starting_structure": "a calculated one from the Alexandria database"}, "ground_state": {"method": "r²SCAN+U+rVV10", "program": "dft", "energy_above_hull_meV_per_atom": 89, "magnetic_order": "antiferromagnetic"}, "notes_on_the_results": {"notes": ["They are fitted to E = −Σ J e·e over pairs of unit vectors, so a positive J favours parallel spins. There are 3 couplings, out to 8.3 Å, which take in those of longer bonds. The fit misses the energies by 0.00 meV per spin, where those energies span 1.0 meV per spin.", "All of one atom's couplings add up to: Mn +0.66 meV. In such a sum each counts as positive where it favours this order. In the model, parallel spins lie 1.0 meV per spin above this order, with the structure held.", "In the model this order is stable against every small turn, so no spiral, canting or other order lies lower.", "Couplings that oppose this order cancel 36% of those that favour it. The Monte Carlo's figure is sensitive to errors in that share."]}, "run_times": {"this_property": ["r²SCAN+U+rVV10 single point, 4 runs (14 atoms, spin-polarised): from 19 s to 48 s (both of those: 36 k-points) on 4 vCPUs (Intel Xeon), summing to 2.1 min.", "r²SCAN+U+rVV10 single point, 8 runs (spin-polarised): from 11 s (14 atoms, 24 k-points) to 23 s (28 atoms, 16 k-points) on 16 vCPUs (Intel Xeon), summing to 2.1 min.", "UppASD, classical Heisenberg Monte Carlo temperature scan with the model's ground state and spin waves (2 spins and 14 couplings per cell, supercells of some thousands of spins): 18 s on 16 vCPUs (Intel Xeon).", "Together these used 46 vCPU-minutes."]}}